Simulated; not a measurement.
{"formula": "YGe", "space_group": "Cmcm", "property": "dilute substitutional solute", "of": {"solute": "Sc"}, "method": {"name": "r²SCAN supercell, relaxed in a fixed cell and corrected for its strain", "program": "dft", "known_error": "In pure non-magnetic metals, plain r²SCAN missed 22 measured heats of solution by 0.13 eV on average and up to 0.5, 32 changes of volume by 0.6 Å³ and up to 3.8, with transition metals' the worst, and 18 bindings with a vacancy by 0.07 eV and up to 0.2, and all three heats at saturation were 0.3 to 0.7 eV too high; no compound was checked."}, "notes": ["One atom of Sc took the place of one of Y or Ge in a supercell of 48 atoms that repeats every 10.7 Å, and the atoms were relaxed in the fixed cell. Each of two unlike sites was calculated."], "values": {"replaces": "Y", "heat_of_solution_from_its_element_eV": -1.38, "chemical_potential_of_the_replaced_atom_for_that_heat_from_its_element_eV": -1.74, "heat_of_solution_at_saturation_eV": 0.2, "change_of_volume_Å3_per_solute_atom": -6.9}, "structure": {"cell": {"a": 4.286, "b": 10.729, "c": 3.955}, "sites": [["Y", "4c", 0, 0.1384, 0.25], ["Ge", "4c", 0, 0.4152, 0.25]], "relaxed_in": "r²SCAN", "starting_structure": "a calculated one from the Materials Project"}, "ground_state": {"method": "r²SCAN", "program": "dft", "energy_above_hull_meV_per_atom": 0, "magnetic_order": "none"}, "notes_on_the_results": {"notes": ["Its heat of solution on Y is −1.38 eV, counted from hcp Sc (space group P6_3/mmc, ferromagnetic in r²SCAN, unlike the real metal; the moments lower that metal by about 40 meV per Sc atom), so dissolving it gives off heat. That is for the growth of the host that favours the solute most, with a chemical potential, counted from the element at 0 K, of −1.74 eV for Y, in equilibrium with solid Y₂Ge₃ from our own calculations. The heat would be 2.21 eV on Ge, in the growth that favours each. So those differences needn't be site preferences. The Sc prefers the site of Y to that of Ge by 4.11 eV where the host is grown poorest in Y, and the site of Y to that of Ge by 3.09 eV where it is poorest in Ge. At saturation the heat on Y is 0.20 eV, with chemical potentials, counted from the elements at 0 K, of −1.58 eV for Sc and −1.74 eV for Y, in equilibrium with solid Y₂Ge₃ from our own calculations and solid Y₂Sc₃Ge₄ (structure by analogy). That heat depends on how stable solid Y₂Ge₃ and solid Y₂Sc₃Ge₄ really are, for which only a predicted structure was used. The higher the heat at saturation, the less dissolves.", "With the Sc on Y, relaxing moves the nearest atoms: 7 Ge by 0.05 Å inwards on average. The Sc ends 0.03 Å off the site, and as nearest neighbours has 7 Ge at 2.91 to 3.18 Å. By the cell's stress and the host's bulk modulus, each atom of Sc would shrink the crystal by 6.9 Å³, or 30% of a mean atom's volume. The Sc has next to no moment.", "On Ge the Sc would change the volume by +14.6 Å³, and has 2 Ge at 2.68 Å and 7 Y at 3.07 to 3.27 Å.", "No site between the atoms was calculated. Each cell was relaxed again after the Sc had been pushed 0.3 Å off its place, so that no symmetry could hold it. That gained no more than 0.02 eV. A lower form may still have been missed. Zero-point motion and the entropy of vibrations are left out."]}, "run_times": {"this_property": ["Choice of a supercell: 3 s on 16 vCPUs (Intel Xeon).", "r²SCAN single point, 3 runs (4 atoms, 1,728 k-points): 14 to 15 s each on 4 vCPUs (AMD EPYC), summing to 44 s.", "r²SCAN single point, 4 runs (48 atoms): from 86 s (16 k-points, spin-polarised) to 2.4 min (144 k-points) on 16 vCPUs (AMD EPYC), summing to 7.4 min.", "r²SCAN relaxation in a fixed cell, 6 runs (48 atoms, 16 k-points): from 32 s (4 steps) to 76 s (5 steps) on 16 vCPUs (AMD EPYC), summing to 4.5 min.", "Together these used 3.3 vCPU-hours.", "Its runs, timed or not, include those on the perfect crystal, but not any shared ones behind its elements' energies and its competing phases."]}}